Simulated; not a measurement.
{"fragment": "CH3CCHC(CH)O", "formula": "C5H5O", "face": "Mo(321)", "about": "Part of a network of reactions for the thermal atomic layer deposition of Mo on itself. The slab was cut from the crystal at rev-vdW-DF2's lattice (a = 3.149 Å), and is 8.2 Å thick, with its lowest 45% of atoms held. It has narrow (110) terraces, between close-packed steps. In rev-vdW-DF2's tests of this slab with Cl, CO and an adatom, a finer k-mesh than the energies' moved an energy of adsorption by up to 0.02 eV (0.9%), a wider cell (where the site was the same) by 0.010 eV (0.5%), and more held layers by 0.007 eV (0.4%), where the percentages are of those energies' mean size.", "method": "Plane-wave PAW DFT. rev-vdW-DF2 made the structures and vibrations, from starts that learned potentials proposed, and r²SCAN+rVV10, optB88-vdW and RPBE are single points on those structures. optB88-vdW is close kin to rev-vdW-DF2, so their agreement shows little, and RPBE has no dispersion, so it binds large fragments too weakly. A star marks what is adsorbed. Each fragment is alone in its cell on a clean face, where a film that grows is crowded and rough. Energies are electronic, with no zero-point energy unless they say so. The slab is Mo66, with its lowest 30 atoms held, in a cell of 1.11 nm² by 25 Å, with a dipole correction. Its k-mesh is 2×2 shifted for structures and 3×3 for energies, which are extrapolated from a Gaussian smearing of 0.2 eV. Each energy had a search for lower electronic states. rev-vdW-DF2's also tested for a magnet, and the other methods have spin only where it found one. Free molecules and solids were relaxed in rev-vdW-DF2 too, in cells and meshes of their own, and each method has one cutoff for them and the slab. Atoms count as bonded within 1.22 times the sum of their covalent radii plus 0.1 Å, and hollows of different stacking aren't told apart. Wavenumbers are with the slab held still, so by the reduced mass the stretch of a bond to one of its atoms is too low, by up to about half where that atom is much the lighter.", "search": "The learned potential PET-MAD relaxed 64 starts, which were made by docking it at random sites. It then tried 32 changes to the lowest. Another learned potential relaxed 96 more starts. DFT relaxed 3 of the proposed structures.", "known_errors": ["Against 9 binding energies of H, O and small molecules on Ru, Rh and Ir, derived from measurements, the mean absolute error was 0.33 eV (29% of the mean size) in rev-vdW-DF2, 0.49 (43%) in r²SCAN+rVV10, 0.33 (29%) in optB88-vdW and 0.29 (25%) in RPBE. In rev-vdW-DF2, all of them were too strong. RPBE's error is mostly that of NH₃ and two alkanes, which it binds too weakly or not at all. In rev-vdW-DF2, 7 differences between them of over 0.2 eV (0.61 on average) were 25% off, and 100% had the right sign. So rev-vdW-DF2 missed our pass mark (0.2 eV and 25%, with differences under 50% off and 85% right in sign). Trends between faces are barely tested. No measured case had a halogen, a precursor or a large ligand, or was on Mo or a compound.", "A random 75 early fragments were searched again, about three times as hard and from another seed. In rev-vdW-DF2 that found a state over 0.1 eV lower (3% of a mean formation energy) in 6 of them, by at most 0.8 eV. The larger ones among them had had about 50 to 65 starts on PET-MAD, where later ones have 112."], "first_starts_that_became_something_else_on_PET-MAD": {"CH2CCHC(CH)O* + H*": 1}, "formation_energy_eV": {"reaction": "5 CH4(g) + H2O(g) → CH3CCHC(CH)O* + 8.5 H2(g)", "rev-vdW-DF2": 2.95, "r²SCAN+rVV10": 3.38, "optB88-vdW": 3.13, "RPBE": 5.42, "range": "2.47 eV, 66% of their mean size (0.43 eV without RPBE)", "signs": "agree"}, "in_rev-vdW-DF2": {"bonded": "C to 3 Mo (×2); H to 1 Mo (×2); C to 2 Mo; O to 2 Mo; C to 1 Mo (×2)", "bonds_to_the_slab_Å": {"C1–Mo(s)": [2.16, 2.2, 2.29], "H2–Mo(s)": [2.05], "C3–Mo(s)": [2.28, 2.49], "O4–Mo(s)": [2.17, 2.18], "C5–Mo(s)": [2.39], "C7–Mo(s)": [2.23, 2.3, 2.41], "C8–Mo(s)": [2.5], "H11–Mo(s)": [2.08]}, "own_bonds_Å": {"C1–H2": 1.15, "C1–C3": 1.44, "C3–O4": 1.39, "C3–C5": 1.47, "C5–C7": 1.48, "C7–C8": 1.53, "C8–H11": 1.14}, "bader_charge_e": -2.17, "bader_charges_e": {"C1": -0.65, "C3": 0.35, "O4": -1.08, "C5": -0.19, "C7": -0.58, "C8": -0.04}, "work_function_eV": {"clean": 4.45, "with_it": 4.16}, "d_band_centre_of_the_bonded_atoms_when_clean_eV": -0.2, "largest_move_of_a_slab_atom_Å": 0.19, "wavenumbers_cm-1": "137 201 226 269 286 304 315 340 389 398 452 470 541 579 607 733 855 899 941 1025 1064 1096 1184 1245 1286 1303 1360 1488 2447 2488 2897 2956 2969", "poses_and_their_eV_above_it_on_the_structures_mesh": [["C to 3 Mo (×2); H to 1 Mo (×2); C to 2 Mo; O to 2 Mo; C to 1 Mo (×2)", 0.0], ["C to 4 Mo; H to 1 Mo (×2); C to 3 Mo (×2); O to 2 Mo; C to 1 Mo (×2)", 0.23]], "structure_Å": "C1 0.00 0.00 0.47; H2 0.84 -0.58 1.00; C3 -1.27 -0.42 1.01; O4 -1.55 -1.69 1.50; C5 -2.32 0.58 1.22; H6 -2.81 0.53 2.21; C7 -2.05 1.93 0.68; C8 -2.52 2.98 1.69; H9 -1.81 3.04 2.53; H10 -3.54 2.75 2.06; H11 -2.60 4.05 1.33; Mo(s) -1.05 -0.60 -1.47; Mo(s) 1.87 -0.05 -0.70; Mo(s) -0.10 1.90 -0.55; Mo(s) -3.13 -1.34 0.04; Mo(s) -1.05 -3.24 0.03; Mo(s) -3.08 1.31 -1.42; Mo(s) -2.10 3.71 -0.66"}, "run_times": ["a search for a fragment's poses with the learned potential PET-MAD (77 atoms): 211 s on 16 vCPUs (AMD EPYC).", "relaxations with a learned potential, and not DFT (77 atoms): 19 s on one shared H100.", "rev-vdW-DF2 relaxation of a slab, 4 runs (66 to 77 atoms): 29 to 282 s each on 16 vCPUs (AMD EPYC, Intel Xeon).", "rev-vdW-DF2 single point on a slab, with a search for lower electronic states, 3 runs (66 to 77 atoms): 16 to 970 s each on 16 vCPUs (AMD EPYC, Intel Xeon).", "r²SCAN+rVV10 single point on a slab, with a search for lower electronic states, 2 runs (66 to 77 atoms): 117 to 272 s each on 16 vCPUs (AMD EPYC).", "optB88-vdW single point on a slab, with a search for lower electronic states, 2 runs (66 to 77 atoms): 36 to 74 s each on 16 vCPUs (AMD EPYC).", "RPBE single point on a slab, with a search for lower electronic states, 2 runs (66 to 77 atoms): 34 to 58 s each on 16 vCPUs (AMD EPYC, Intel Xeon).", "rev-vdW-DF2 force constants of an adsorbate by finite differences in the DFT code, 2 runs (77 atoms): 545 to 1,082 s each on 16 vCPUs (AMD EPYC)."]}